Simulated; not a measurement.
{"formula": "MgInF6", "space_group": "Fm-3m", "property": "orbital make-up of the electronic states", "method": {"name": "r²SCAN, with Löwdin's projections of the states", "program": "our DFT code", "known_error": "In our tests on 61 crystals, our DFT code and VASP agreed within 0.05 eV on a centre and 1 point on a share nine times in ten, but another choice of orbitals often changes a share by 10 to 60% of itself, and typically moves a centre by 0.1 eV, or by 0.3 for an early metal's d and 0.7 for a metal's p."}, "notes": ["Our DFT code projects the states on free atoms' orbitals, made orthogonal by Löwdin's method, and our own script averages over energy, so counts and shares are approximate.", "A shell's centre is the mean energy of the middle 80% of its filled states, over all its element's atoms, and its marks are the means around their 10% and 90% points. Its count includes its share of the bonds, so a formally empty shell has one too.", "What a shell has below the lowest energy that is counted, as in the 2s bands of N, O and F, is left out, so its count can be short.", "Energies are from the Fermi level, and states are counted down to −12 eV, or −17 for In 5s. A shell may have gaps between its marks, so its centre is a mean and needn't be a level. Weight in a distant band can pull a mark far out, and the centre too.", "Densities of states are of both spins, and are converged to about 5%, except beside narrow peaks and in dips. Those at the Fermi level are averaged over about 0.1 eV, so beside a steep edge they take in its tail.", "Most metals' empty p shells aren't projected on, so their neighbours' counts and shares take in part of that weight.", "These states are calculated without spin–orbit coupling, which would split In 5p.", "The remaining notes are on the crystal's structure and ground state.", "r²SCAN can give a metal moments that are too large, or that the real one lacks, and can choose the wrong order."], "caution": "The crystal's structure or ground state is in some doubt; see the notes after the results.", "structure": {"cell": {"a": 8.061}, "sites": [["Mg", "4a", 0, 0, 0], ["In", "4b", 0.5, 0.5, 0.5], ["F", "24e", 0.2433, 0, 0]], "relaxed_in": "r²SCAN", "starting_structure": "a calculated one from the Alexandria database"}, "values": {"filled_shells": {"In 5s": {"electrons_per_atom": 0.4, "centre_eV": -4.12, "lower_mark_eV": -4.5, "upper_mark_eV": -3.4}, "In 5p": {"electrons_per_atom": 0.5, "centre_eV": -2.18, "lower_mark_eV": -3.0, "upper_mark_eV": -0.9}, "F 2p": {"electrons_per_atom": 5.6, "centre_eV": -1.21, "lower_mark_eV": -3.1, "upper_mark_eV": -0.3}}, "states_at_the_fermi_level_per_eV_per_atom": 0.8, "mean_states_per_eV_per_atom_in_ranges_from_the_fermi_level": {"−1.5 to 0 eV": 1.96, "−0.3 to 0 eV": 1.17, "0 to 0.3 eV": 0.42, "0 to 1.5 eV": 0.085}, "shares_at_the_fermi_level_percent": {"F 2p": 99}, "states_at_the_fermi_level_per_eV_per_atom_of_its_element": {"In 5s": 0.0, "In 5p": 0.012, "F 2p": 1.06}}, "ground_state": {"method": "r²SCAN", "program": "our DFT code", "energy_above_hull_meV_per_atom": 167, "magnetic_order": "ferromagnetic"}, "notes_on_the_results": {"notes": ["Within 1.5 eV of the Fermi level the density of states, per eV and atom and averaged over about 0.1 eV, is highest (2.57) at −0.65 eV. It stays above half of that from −1.63 to −0.18 eV, which reaches beyond those 1.5 eV. Within 1.5 eV of the Fermi level it is lowest (0.000) at the upper end of that range.", "The remaining notes are on the crystal's structure and ground state.", "The crystal's carriers and moments are those of holes in its anions' p bands. A functional without exact exchange spreads such holes too far, and so can a hybrid on the same symmetric structure. A real crystal would probably trap them, on single anions or in bonds between two, and not be a magnetic metal."]}, "run_times": {"this_property": ["Our DFT code, r²SCAN single point with density of states (8 atoms, 8×8×8 k-mesh, 14×14×14 k-mesh for the density of states, spin-polarised): 13 s on 16 vCPUs (AMD EPYC)."]}}